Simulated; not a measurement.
{"formula": "Ca3AgAl3Sn2", "space_group": "P-62m", "property": "Mössbauer parameters", "of": {"nucleus": "119Sn"}, "method": {"name": "r²SCAN", "program": "dft", "known_error": "In our tests its isomer shifts missed 27 measured ones by 0.12 mm/s on average, and its splittings were typically a quarter off, and too large for tin(II)."}, "notes": ["The parameters are for atoms at rest. Velocities are for the γ ray of 23.87 keV. The splitting has the sign of eQVzz, for the excited level's tabulated quadrupole moment Q of −132 mb (Stone, IAEA, INDC(NDS)-0833, 2021).", "The isomer shift is against CaSnO₃ or SnO₂, from the density at the nucleus by a straight line that is fitted to the measured shifts of 27 sites. How well it ranks similar crystals hasn't been tested.", "Spin–orbit coupling is left out, which can move the gradients at and beside Sn. In our tests it moved some heavy elements' by next to nothing, and Bi's in Bi₂Se₃ by over half."], "structure": {"cell": {"a": 7.287, "c": 4.575}, "sites": [["Ca", "3f", 0.4179, 0, 0], ["Ag", "1a", 0, 0, 0], ["Al", "3g", 0.7736, 0, 0.5], ["Sn", "2d", "1/3", "2/3", 0.5]], "relaxed_in": "r²SCAN", "starting_structure": "a calculated one from the Alexandria database"}, "values": {"sites": {"Sn": {"isomer_shift_mm_per_s": 1.92, "quadrupole_splitting_mm_per_s": 1.78, "Vzz_1e21_V_per_m2": -21.4, "asymmetry": 0, "Vzz_axis": "along c"}}}, "ground_state": {"method": "r²SCAN", "program": "dft", "energy_above_hull_meV_per_atom": 12, "magnetic_order": "none"}, "notes_on_the_results": {"notes": ["By Löwdin's projections, Sn's valence shell holds 1.32 s and 3.16 p electrons, of which the p orbital along the axis of Vzz holds 1.27 electrons, and the two across it 0.94 each on average. These counts move charge from anions to cations, so they compare only between sites with like neighbours, and to about 0.03 electron. In our tests such counts followed large changes of a gradient, but not always those of about 10%. In a few test crystals an s electron was worth about +3.6 mm/s of shift, and a p electron −0.4."]}, "run_times": {"this_property": ["r²SCAN single point with electric field gradients (9 atoms, 2,178 k-points): 12 s on 16 vCPUs (AMD EPYC).", "r²SCAN single point with electric field gradients (9 atoms, 1,134 k-points): 29 s on 4 vCPUs (AMD EPYC).", "r²SCAN single point (9 atoms, 539 k-points): 18 s on 4 vCPUs (AMD EPYC).", "Together these used 6.3 vCPU-minutes."]}}